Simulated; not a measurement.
{"what": "The passage of one Cs atom through monolayer 1H-MoTe₂ with two Te vacancies, one in each face and as close as they can be.", "series": ["Metals through monolayer 1H-MoTe₂ with two Te vacancies, one in each face and as close as they can be (the metal changes)", "Cs through openings in monolayer 1H-MoTe₂ (the opening changes)", "Cs through sheets with two chalcogen vacancies, one in each face and as close as they can be (the sheet changes)"], "method": "Plane-wave PAW DFT in our DFT code, with a smooth cutoff about 450 eV, Gaussian smearing of 0.01 eV, a dipole correction and a search for lower electronic states at each minimum and top. Structures, and every value that names no other method, are from r²SCAN+rVV10 on Γ alone, at its own lattice constant. The values of HSE06+rVV10, rev-vdW-DF2, RPBE are single points at those structures, and not their own minima or saddles. HSE06's rVV10 has our DFT code's own fitted damping. RPBE has no dispersion. Each value under energies includes the change that r²SCAN+rVV10 gave on a Γ-centred 3×3 k-mesh. The periodic cell is neutral, with one guest, and the sheet free-standing, with no substrate, metal film or field. Energies are static, with no zero-point or thermal terms, and with collinear spin and no spin–orbit coupling.", "search": "The learned potential PET-MAD-S 1.6 proposed the structures: it dropped the atom on up to ten spots of each face (or of one, where they're alike) and put it at 16 random places in the sheet, all within 2.6 Å of the defect's middle, and relaxed 14 ways through, of which 3 had their minima relaxed in DFT. The minima and tops given here were then relaxed in r²SCAN+rVV10, with every atom free and the cell fixed, the tops by a climbing elastic band. The atom was also dropped into the widest channel in r²SCAN+rVV10 itself. The path is the lowest over all those hops, which may be joined through copies by symmetry. Hops that looked far lower than the highest weren't climbed. No path was tried on which the atom stays behind in place of one of the sheet's, so a lower route may exist.", "lab_check": "The barriers are unchecked, as we found no measured one for a metal's passage through a known opening. Against related measurements, mostly on supported sheets or bulk crystals, r²SCAN+rVV10 missed two of our marks. Taking a top under the free atom's energy plus 0.3 eV as passable, it gave 4 of 5 reported outcomes (3 of them inferred with DFT's help), but not the only one that was blocked, Au at bilayer silica. For K on graphene it gave a binding 46% (0.46 eV) stronger, and a height just over 7% lower, than those on graphite, against marks of 25% and 7%. It met our marks on 6 bond lengths in graphene's holes (1.2% off on average; 4 are EXAFS fits of N-doped carbon powders) and on adatoms' sites and magnetism (5 of 6 right, but not Co's site).", "known_errors": "The search can miss a lower path or minimum. A second one, with other random starts and twice the effort, moved 5 of 58 random cases' barriers by over 0.1 eV: one down by 0.4 eV (53%), and four up by 8 to 14%. Another learned potential led DFT to a barrier over 0.1 eV lower in 2 of 27 (by 4 to 5%), and to such a deeper minimum in 1 of 28 (by 7% of its binding). Cells about twice as large moved 10 barriers by 0.05 eV on average (1.5% of their mean, but 45% of the smallest), and their binding energies by up to 7%, though the cases that depend most on the k-mesh weren't among them. In 4 cases VASP, on the same structures, differed by up to 0.02 eV in the barrier (at most 8%) and up to 0.13 eV in the binding energy (29% of that one).", "definitions": "A minimum counts if the guest has pulled none of the sheet's atoms from its place and lies within 3.4 Å of the defect's axis, or else only where no other was found. A landing is the lowest such one that an atom dropped from that side relaxed into, which can lie within the sheet, or at which the proposed paths stopped at over 2.3 Å from the middle on that side, if the way from there has the same top. A barrier is the path's top over that landing, so it leaves out the energy to get away again afterwards. The binding energy is the free atom's and the empty sheet's, less that of the deepest minimum that counts, which needn't lie on the path. A height is over the sheet's middle plane, as that lies about the atom. The solid metal is bcc Cs.", "empty_sheet": {"cell": "Mo21Te40", "unstrained_lattice_constant_A": 3.54, "faces_are_alike": true, "widest_straight_channel_radius_to_the_nuclei_A": 1.87, "cell_moment_muB": {"r²SCAN+rVV10": 0.0, "HSE06+rVV10": 0.0, "rev-vdW-DF2": 0.0, "RPBE": 0.0}, "highest_filled_and_lowest_empty_level_from_the_upper_vacuum_eV": {"r²SCAN+rVV10": [-5.1, -4.03], "HSE06+rVV10": [-5.35, -3.89]}, "about": "This is the lowest form that was found from starts near the plain cut. One whose atoms have hopped to other sites could be lower.", "largest_move_as_the_opening_relaxed_A": 0.45}, "free_atom_moment_muB": {"r²SCAN+rVV10": 1.0, "HSE06+rVV10": 1.0, "rev-vdW-DF2": 1.0, "RPBE": 1.0}, "energies": {"barrier_from_above_eV": {"r²SCAN+rVV10": 2.12, "HSE06+rVV10": 1.14, "rev-vdW-DF2": 2.63, "RPBE": 2.56}, "binding_energy_eV": {"r²SCAN+rVV10": 2.75, "HSE06+rVV10": 2.91, "rev-vdW-DF2": 2.35, "RPBE": 1.83}, "top_over_the_free_atom_eV": {"r²SCAN+rVV10": -0.63, "HSE06+rVV10": -1.77, "rev-vdW-DF2": 0.28, "RPBE": 0.73}, "deepest_minimum_over_the_solid_metal_eV": {"r²SCAN+rVV10": -1.97}, "top_over_the_solid_metal_eV": {"r²SCAN+rVV10": 0.15}, "deepest_minimum_over_an_adatom_on_the_perfect_sheet_eV": {"r²SCAN+rVV10": -1.03, "HSE06+rVV10": -1.12, "rev-vdW-DF2": -0.95, "RPBE": -0.88}, "top_over_an_adatom_on_the_perfect_sheet_eV": {"r²SCAN+rVV10": 1.09, "HSE06+rVV10": 0.02, "rev-vdW-DF2": 1.67, "RPBE": 1.68}}, "agreement": {"barrier_from_above": "The 4 functionals span 1.49 eV (70% of r²SCAN+rVV10's value), and agree on the sign.", "binding_energy": "The 4 functionals span 1.08 eV (39% of r²SCAN+rVV10's value), and agree on the sign.", "top_over_the_free_atom": "The 4 functionals span 2.50 eV (397% of r²SCAN+rVV10's value), and differ in sign."}, "rates": {"about": "log₁₀ of the passages a second of an atom at the upper landing, by Arrhenius's law with an assumed, and not calculated, attempt frequency of 10¹³ per second. It leaves out getting away on the far side, and the atom's leaving by easier ways.", "at_100_C": {"r²SCAN+rVV10": -15.6, "HSE06+rVV10": -2.4, "rev-vdW-DF2": -22.5, "RPBE": -21.6, "spread_in_decades": 20.1}, "at_400_C": {"r²SCAN+rVV10": -2.9, "HSE06+rVV10": 4.5, "rev-vdW-DF2": -6.7, "RPBE": -6.2, "spread_in_decades": 11.2}}, "landing_from_above": {"height_A": 3.86, "nearest_neighbours_A": {"Te": [3.95, 3.96, 3.96, 3.96, 4.01, 4.01], "Mo": [4.15, 4.2, 4.2]}, "guest_hirshfeld_moment_muB": 0.0, "guest_bader_charge_e": 0.84, "largest_move_of_a_sheet_atom_A": 0.15, "cell_moment_muB": {"r²SCAN+rVV10": 1.0, "HSE06+rVV10": 1.0, "rev-vdW-DF2": 1.0, "RPBE": 1.0}, "highest_filled_and_lowest_empty_level_from_the_upper_vacuum_eV": {"r²SCAN+rVV10": [-3.91, -3.32], "HSE06+rVV10": [-4.32, -3.22]}}, "top_of_the_path": {"height_A": 3.08, "nearest_neighbours_A": {"Te": [3.77, 3.78, 3.79, 3.82, 3.88, 3.9], "Mo": [4.11]}, "guest_hirshfeld_moment_muB": 0.01, "guest_bader_charge_e": 0.81, "sheet_bonds_opened": ["Mo–Mo from 2.76 to 5.38 Å", "Mo–Mo from 2.76 to 5.89 Å", "Mo–Mo from 2.76 to 5.05 Å"], "sheet_bonds_made": ["Mo–Mo from 3.86 to 2.63 Å", "Mo–Mo from 3.86 to 2.62 Å", "Mo–Te from 4.87 to 2.88 Å", "Mo–Te from 4.87 to 2.89 Å", "Mo–Mo from 3.86 to 2.79 Å"], "largest_move_of_a_sheet_atom_A": 1.99, "cell_moment_muB": {"r²SCAN+rVV10": 1.0, "HSE06+rVV10": 1.0, "rev-vdW-DF2": 3.0, "RPBE": 3.0}, "highest_filled_and_lowest_empty_level_from_the_upper_vacuum_eV": {"r²SCAN+rVV10": [-4.22, -3.95], "HSE06+rVV10": [-4.52, -3.88]}, "energy_of_bending_the_sheet_alone_eV": 2.3}, "path": {"about": "From above to below, in r²SCAN+rVV10, without the finer mesh. Energies count from the landing from above, and the images' include the smearing's entropy.", "steps": [{"minimum_eV": 0.0, "height_A": 3.86, "nearest_neighbours_A": {"Te": [3.95, 3.96, 3.96, 3.96, 4.01, 4.01], "Mo": [4.15, 4.2, 4.2]}}, {"hop": "climbed", "top_eV": 1.95, "images_height_A": [3.86, 3.76, 3.68, 3.43, 3.08, 2.9, 2.08, 1.02, 0.0], "images_eV": [0.0, 0.83, 1.18, 1.68, 1.95, 1.3, 0.91, 0.76, 0.56], "images_cell_moment_muB": [1.0, 1.0, 1.0, 1.0, 1.0, 3.0, 5.0, 5.0, 5.0]}, {"minimum_eV": 0.56, "height_A": 0.0, "nearest_neighbours_A": {"Mo": [3.67, 3.68, 3.69], "Te": [3.95, 3.95, 3.96, 3.96, 3.96, 3.96]}}, {"hop": "climbed", "top_eV": 1.95, "images_height_A": [0.0, -1.37, -2.76, -2.88, -3.07, -3.4, -3.67, -3.7, -3.86], "images_eV": [0.56, 0.84, 0.91, 1.28, 1.95, 1.65, 1.04, 1.0, 0.0], "images_cell_moment_muB": [5.0, 5.0, 5.0, 3.0, 1.0, 1.0, 1.0, 3.0, 1.0]}, {"minimum_eV": 0.0, "height_A": -3.86, "nearest_neighbours_A": {"Te": [3.95, 3.96, 3.96, 3.96, 4.01, 4.01], "Mo": [4.15, 4.2, 4.2]}}], "crosses_this_far_from_the_axis_A": 0.0, "higher_paths_tops_eV": [3.38, 3.62]}, "structures": {"about": "Cartesian positions in Å, from r²SCAN+rVV10, of the guest and of 24 of the sheet's atoms about its way.", "cell": [[15.928, 3.065, 0.0], [-10.619, 12.261, 0.0], [0.0, 0.0, 18.0]], "empty": ["Mo -1.38 0.81 0.00", "Mo -3.51 4.02 0.00", "Te -1.70 2.90 1.77", "Te -1.70 2.90 -1.77", "Mo 3.48 -2.01 0.00", "Mo 1.39 0.79 0.00", "Te 3.36 0.02 1.77", "Te 3.36 0.02 -1.77", "Mo 0.00 4.02 0.00", "Te 1.70 2.88 1.77", "Te 1.70 2.88 -1.77", "Mo 5.24 1.03 0.00", "Mo 3.51 4.01 0.00", "Mo -1.73 -5.05 0.00", "Mo -3.48 -2.01 0.00", "Te -1.66 -2.92 1.77", "Te -1.66 -2.92 -1.77", "Mo -5.23 1.04 0.00", "Te -3.35 0.03 1.77", "Te -3.35 0.03 -1.77", "Mo 1.72 -5.05 0.00", "Mo -0.01 -1.60 0.00", "Te 1.65 -2.91 1.77", "Te 1.65 -2.91 -1.77"], "landing_from_above": ["Cs -0.01 -0.01 3.86", "Mo -1.37 0.96 0.00", "Mo -3.53 4.05 0.00", "Te -1.72 2.98 1.79", "Te -1.72 2.98 -1.79", "Mo 3.51 -2.05 0.00", "Mo 1.33 0.76 0.00", "Te 3.35 -0.01 1.76", "Te 3.34 0.00 -1.77", "Mo -0.02 4.08 0.00", "Te 1.67 2.89 1.76", "Te 1.67 2.88 -1.76", "Mo 5.22 1.02 0.00", "Mo 3.50 4.00 0.00", "Mo -1.72 -5.07 0.00", "Mo -3.50 -2.02 0.00", "Te -1.65 -2.92 1.74", "Te -1.64 -2.92 -1.75", "Mo -5.24 1.05 0.00", "Te -3.34 0.05 1.73", "Te -3.34 0.05 -1.74", "Mo 1.73 -5.08 0.00", "Mo 0.12 -1.67 0.00", "Te 1.71 -2.98 1.78", "Te 1.70 -2.98 -1.79"], "top_of_the_path": ["Cs -0.03 -0.04 3.10", "Mo -3.11 1.77 0.01", "Mo -3.30 4.39 -0.01", "Te -1.67 3.14 1.84", "Te -1.65 3.09 -1.83", "Mo 3.43 -2.03 0.03", "Mo 2.26 1.41 0.02", "Te 3.54 -0.04 1.90", "Te 3.48 -0.05 -1.87", "Mo 0.12 4.06 0.00", "Te 1.79 3.22 1.95", "Te 1.78 3.18 -1.93", "Mo 5.30 0.82 -0.01", "Mo 3.42 4.24 0.00", "Mo -2.03 -5.08 -0.01", "Mo -3.59 -2.12 0.01", "Te -1.92 -3.10 1.93", "Te -1.81 -3.04 -1.82", "Mo -5.51 0.71 -0.01", "Te -3.64 -0.14 1.85", "Te -3.59 -0.13 -1.83", "Mo 2.13 -5.09 0.01", "Mo 0.12 -3.16 0.12", "Te 2.00 -3.16 2.03", "Te 1.88 -3.11 -1.90"]}, "run_times": ["relaxation with r²SCAN+rVV10 in our DFT code (3 atoms): 9 s on 8 vCPUs (AMD EPYC).", "starting structures, relaxed by the learned potential PET-MAD-S 1.6 (61 atoms): 36 s on 4 vCPUs (AMD EPYC).", "r²SCAN+rVV10 relaxations in our DFT code, with searches for lower electronic states, 22 runs (61 to 62 atoms): 117 to 1,541 s each on 16 vCPUs (AMD EPYC, AMD EPYC 9755, Intel Xeon).", "a search for resting places and paths, by the learned potential PET-MAD-S 1.6 (62 atoms): 1,187 s on 8 vCPUs (AMD EPYC).", "r²SCAN+rVV10 climbing elastic band in our DFT code, with a search for lower electronic states at its top, 6 runs (62 atoms): 1,400 to 7,821 s each on 16 vCPUs (AMD EPYC, AMD EPYC 9755, Intel Xeon).", "single points in our DFT code, with searches for lower electronic states, by r²SCAN+rVV10, rev-vdW-DF2, RPBE, 4 runs (1 to 62 atoms): 65 to 1,828 s each on 16 vCPUs (AMD EPYC, Intel Xeon).", "HSE06+rVV10 single point in our DFT code, started from r²SCAN+rVV10's, with searches for lower electronic states, 2 runs (62 atoms): 59 to 85 s each on one H100.", "single points in our DFT code, with searches for lower electronic states, by r²SCAN+rVV10 (61 atoms): 617 s on 16 vCPUs (AMD EPYC).", "HSE06+rVV10 single point in our DFT code, started from r²SCAN+rVV10's, with searches for lower electronic states, 2 runs (1 to 61 atoms): 26 to 58 s each on one H200.", "r²SCAN+rVV10 relaxation of the solid metal in our DFT code (1 atoms): 25 s on 8 vCPUs (Intel Xeon)."]}